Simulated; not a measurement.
{"molecule": "LaCl3(SMe2)", "what": "The cross section and rate for the ionisation of trichloro(dimethyl sulfide)lanthanum by electrons, with its polarisability, in the gas", "formula": "C2H6Cl3LaS", "ligands": {"SMe2": "dimethyl sulfide"}, "about": "Each species is calculated as one molecule in vacuum, in its lowest form found. Molecules are chosen to fill series, and some have never been made.", "series": ["The ions of MCl3(SMe2), in the gas", "The ions of LaCl3L (L neutral), in the gas"], "method": {"structure": "The lowest form found of the neutral, a singlet, from starts that the learned potential OrbMol-v2 proposed. It was relaxed in ωB97X-D3(BJ), in PySCF.", "cross_section": "The binary-encounter-Bethe (BEB) model of Kim and Rudd (Phys. Rev. A 50, 3954), a formula with no fitted constant, on the binding and kinetic energies of Hartree–Fock orbitals from PySCF 2.15.1. Those are in def2-TZVP. The level with the largest share (96%) of the orbital that ωB97X-D3(BJ)'s ion lacks is moved to ωB97M-V's vertical ionisation energy, as is any that lies above that, and the others keep Hartree–Fock's energies, which are often too deep. The rates depend strongly on those levels, so they're rougher than the peak. It's the total over all the ions that a collision gives, but leaves out excitation followed by autoionisation. Orbitals of like energies are listed together. Atoms beyond Ne have that basis uncontracted, and SBKJC core potentials, after Huo and Kim (Chem. Phys. Lett. 319, 576). Ionisation from those cores is left out.", "on_G₀W₀'s_levels": "The same sum, on ωB97X-D3(BJ)'s orbitals in that basis, with their binding energies from PySCF's G₀W₀ (density-fitted, by analytic continuation), and with no level moved. Each estimates a band of the photoelectron spectrum, without spin–orbit coupling, though beyond about 20 eV a real band often breaks up into satellites. Levels that DFT puts deeper than 40 eV only keep DFT's energies, and are marked so. A level's make-up is Löwdin's, in the free atoms' orbitals.", "dipole_and_polarisability": "ωB97M-V without its VV10 term, in PySCF, with all electrons in x2c-TZVPPall and diffuse functions. The polarisability is the electronic part alone, from the dipole in small static fields."}, "checks_against_measurements": ["On 1 measured peak cross section of a transition metal's compound, BEB on Hartree–Fock's levels is off by 0.30 Å² (2.0%), but that is too few to judge. BEB on G₀W₀'s levels is off by 9.7%.", "The rates, and the cross sections away from the peak, aren't checked.", "On 23 measured first photoelectron bands of transition metals' compounds (mostly closed shells), G₀W₀ is off by a mean of 0.25 eV (2.6%) and at most 0.7 eV, which passes the limit of 5% that was set beforehand. Their deeper levels aren't checked.", "On 16 measured polarisabilities (of hydrides, halides, three metallocenes and OsO4), ωB97M-V is off by a mean of 0.31 Å³ (3.6%), which passes the limit of 6% that was set beforehand, as do its trends. It had no case like this one, so this counts as unchecked."], "vertical_ionisation_energy_eV": {"ωB97M-V": 10.34, "PBE0-D3(BJ)": 9.93, "r²SCAN-D4": 9.55, "B2GP-PLYP-D3(BJ)": 10.33, "CCSD(T)": 10.44}, "Hartree–Fock_orbitals_[binding_eV,kinetic_eV,electrons]": [[11.3, 22.9, 2, "moved to the ionisation energy"], [11.7, 23.1, 8], [12.0, 21.5, 4], [12.5, 22.5, 4], [12.8, 23.0, 2], [13.5, 24.8, 2], [14.8, 29.0, 2], [16.5, 27.1, 2], [16.9, 26.0, 2], [17.6, 23.7, 4], [23.2, 25.6, 2], [26.6, 21.2, 4], [27.0, 33.9, 2], [28.1, 14.8, 2], [28.7, 24.9, 2], [30.2, 17.7, 4], [30.6, 20.7, 2], [49.6, 17.0, 2], [307.3, 435.9, 4]], "BEB_cross_section_Å²": {"12 eV": 0.367, "15 eV": 3.47, "20 eV": 8.89, "30 eV": 16.0, "50 eV": 21.9, "70 eV": 23.0, "100 eV": 22.0, "200 eV": 17.1, "500 eV": 9.8, "1000 eV": 5.88}, "its_peak": {"eV": 70, "Å²": 23.0}, "BEB_rate_coefficient_for_Maxwellian_electrons_m³_per_s": {"kT = 2 eV": {"value": 4.6e-16, "with_the_methods'_highest_and_lowest_ionisation_energies": [4.5e-16, 5.4e-16]}, "kT = 3 eV": {"value": 4.3e-15, "with_the_methods'_highest_and_lowest_ionisation_energies": [4.3e-15, 4.7e-15]}, "kT = 5 eV": {"value": 3e-14, "with_the_methods'_highest_and_lowest_ionisation_energies": [3e-14, 3.2e-14]}, "kT = 10 eV": {"value": 1.6e-13, "with_the_methods'_highest_and_lowest_ionisation_energies": [1.6e-13, 1.7e-13]}}, "on_G₀W₀'s_levels": {"G₀W₀_levels_[binding_eV,kinetic_eV,electrons,make-up]": [[10.7, 23.4, 2, "74% S 3p"], [11.0, 23.3, 8, "97% Cl 3p"], [11.3, 21.6, 4, "88% Cl 3p"], [11.7, 22.4, 4, "83% Cl 3p"], [11.9, 23.0, 2, "90% Cl 3p"], [12.8, 25.5, 2, "50% S 3p, 23% C 2p"], [14.1, 29.8, 2, "56% C 2p, 22% H 1s"], [15.5, 27.5, 2, "60% C 2p, 35% H 1s"], [15.9, 26.2, 2, "54% C 2p, 24% H 1s"], [16.4, 23.7, 4, "55% C 2p, 28% H 1s"], [20.8, 26.9, 2, "29% S 3s, 25% H 1s"], [22.8, 18.9, 4, "76% Cl 3s"], [23.4, 14.9, 2, "87% Cl 3s"], [24.0, 34.8, 2, "52% C 2s, 34% H 1s"], [26.0, 24.8, 2, "51% La 5p"], [26.8, 20.3, 6, "67% La 5p"], [44.7, 17.2, 2, "98% La 5s", "DFT's"], [281.2, 435.5, 4, "99% C 1s", "DFT's"]], "BEB_cross_section_Å²": {"12 eV": 0.96, "15 eV": 4.8, "20 eV": 10.9, "30 eV": 18.9, "50 eV": 25.1, "70 eV": 26.0, "100 eV": 24.7, "200 eV": 18.9, "500 eV": 10.7, "1000 eV": 6.42}, "its_peak": {"eV": 67, "Å²": 26.0}, "BEB_rate_coefficient_for_Maxwellian_electrons_m³_per_s": {"kT = 2 eV": 6.7e-16, "kT = 3 eV": 5.8e-15, "kT = 5 eV": 3.8e-14, "kT = 10 eV": 1.9e-13}, "agreement": "Its first level, at 10.67 eV, is 3% above ωB97M-V's vertical ionisation energy without its spin–orbit shift. Its peak is 13% above that on Hartree–Fock's levels, and its rate at kT = 3 eV is 35% above theirs."}, "in_ωB97M-V": {"dipole_moment_D": 3.24, "mean_polarisability_Å³": 19.8}, "atoms_in_ωB97X-D3(BJ)_Å": "La 0.000 0.000 0.000; Cl 1.256 -2.295 0.105; Cl 1.298 2.153 0.771; Cl -2.439 0.294 -0.902; C 0.595 2.054 -2.975; S 1.042 0.334 -2.684; C 2.790 0.473 -2.276; H 0.864 2.678 -2.111; H 1.097 2.417 -3.882; H -0.494 2.078 -3.125; H 3.354 0.782 -3.166; H 2.942 1.190 -1.456; H 3.122 -0.526 -1.960", "run_times": ["ωB97X-D3(BJ) relaxations of a neutral species, with its vibrations, and its single points in four functionals and with spin–orbit coupling, and its ions at that structure, its Hartree–Fock orbitals and its dipole in small fields, in PySCF (13 atoms): 1,262 s on 8 vCPUs (AMD EPYC).", "ωB97X-D3(BJ) single points of a neutral and its cation, with the neutral's Hartree–Fock orbitals and G0W0 levels, in PySCF (13 atoms): 176 s on 8 vCPUs (AMD EPYC)."]}